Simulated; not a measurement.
{"formula": "Na8UO6", "space_group": "R-3", "property": "phonon spectrum", "method": {"name": "harmonic phonons by finite displacements in r²SCAN+rVV10", "program": "The DFT code for the forces and phonopy 4.13 for the interpolation, with our own scripts for the force constants and sums", "known_error": "In our tests on crystals that r²SCAN makes metals without moments, the entropy at 298 K was typically 2% from the measured one and at worst 13% too low (13 crystals), the highest optical frequency at Γ, without any longitudinal shift, typically 4% and at worst 14% (14), and the zone's boundary wasn't tested."}, "notes": ["The force constants are from frozen waves at 4 distinct wavevectors, on a superlattice that is at least 11 Å across. The softest waves were calculated again with more k-points.", "The electrons are smeared by 0.15 eV, which weakens any anomaly that comes from the Fermi surface.", "The sums over the modes are given whether or not the crystal survives to each temperature, and leave out anharmonicity, thermal expansion and the electrons' part.", "The k-points can move a metal's low modes far: in our tests a denser mesh raised one by half in one metal, and made a large imaginary one real in another.", "An instability that the Fermi surface causes between the calculated wavevectors could be missed, as could a weak one to a uniform strain.", "The Debye temperature is that of a Debye spectrum with the same mean frequency, and can lie far from the usual one, which rests on the sound waves.", "The dispersion's lines are in the reciprocal axes of the conventional cell, and run from Γ up to the wave that doubles the primitive cell. A point with * is interpolated, which is least sure for the lowest branches, and can make a real mode imaginary.", "Wavevectors q are in the reciprocal axes of the conventional cell.", "The vibrations are calculated without spin–orbit coupling, which can shift them with such heavy atoms."], "caution": "Some of these results are doubtful; see the notes after them.", "structure": {"cell": {"a": 5.821, "c": 26.038}, "sites": [["Na", "6c", 0, 0, 0.3332], ["Na", "18f", 0.0017, 0.3585, 0.0963], ["U", "3a", 0, 0, 0], ["O", "18f", 0.0009, 0.2944, 0.9526]], "relaxed_in": "r²SCAN+rVV10", "starting_structure": "a calculated one from the Alexandria database"}, "values": {"has_imaginary_modes": null, "highest_frequency_cm-1": 603, "optical_frequencies_at_gamma_cm-1": [109, 109, 133, 133, 140, 150, 150, 170, 170, 170, 182, 203, 203, 216, 217, 217, 221, 223, 229, 242, 242, 243, 243, 248, 267, 267, 297, 297, 300, 342, 346, 346, 346, 353, 353, 392, 409, 409, 457, 457, 527, 602], "frequencies_at_zone_boundary_cm-1": {"q = (0, 0, 3/2)": [9, 9, 44, 108, 108, 133, 133, 140, 149, 149, 161, 172, 172, 184, 202, 202, 215, 217, 219, 219, 220, 233, 241, 241, 243, 243, 249, 267, 267, 296, 296, 300, 341, 346, 346, 346, 355, 355, 394, 407, 407, 458, 458, 530, 603], "q = (1/2, 0, 1/2)": [68, 82, 104, 114, 125, 133, 133, 141, 141, 147, 148, 148, 171, 174, 181, 196, 200, 204, 211, 213, 224, 225, 231, 236, 248, 253, 264, 267, 268, 284, 308, 320, 322, 345, 356, 356, 358, 359, 368, 436, 445, 476, 485, 535, 584], "q = (0, 1/2, 1)": [68, 82, 102, 116, 125, 132, 137, 138, 140, 146, 147, 148, 170, 175, 179, 196, 201, 204, 211, 213, 222, 224, 231, 237, 252, 252, 264, 267, 268, 284, 306, 320, 322, 344, 356, 357, 359, 359, 373, 436, 445, 473, 482, 535, 585]}, "dispersion_cm-1": {"(ζ, 0, 0)": {"ζ = 0": [0, 0, 0, 109, 109, 133, 133, 140, 150, 150, 170, 170, 170, 182, 203, 203, 216, 217, 217, 221, 223, 229, 242, 242, 243, 243, 248, 267, 267, 297, 297, 300, 342, 345, 346, 346, 353, 353, 392, 409, 409, 457, 457, 527, 602], "ζ = 3/4*": [43, 52, 76, 117, 126, 130, 138, 140, 146, 149, 153, 157, 170, 176, 197, 198, 203, 207, 213, 219, 223, 229, 233, 236, 246, 253, 258, 267, 268, 291, 304, 308, 330, 341, 346, 348, 361, 369, 383, 414, 425, 470, 491, 512, 598], "ζ = 3/2": [68, 82, 102, 116, 125, 132, 137, 138, 140, 146, 147, 148, 170, 175, 179, 196, 201, 204, 211, 213, 222, 224, 231, 237, 252, 252, 264, 267, 268, 284, 306, 320, 322, 344, 356, 357, 359, 359, 373, 436, 445, 473, 482, 535, 585]}, "(ζ, ζ, 0)": {"ζ = 0": [0, 0, 0, 109, 109, 133, 133, 140, 150, 150, 170, 170, 170, 182, 203, 203, 216, 217, 217, 221, 223, 229, 242, 242, 243, 243, 248, 267, 267, 297, 297, 300, 342, 345, 346, 346, 353, 353, 392, 409, 409, 457, 457, 527, 602], "ζ = 1/3*": [74, 94, 95, 121, 126, 128, 128, 130, 142, 144, 152, 153, 157, 176, 177, 203, 204, 209, 213, 213, 221, 230, 230, 244, 244, 245, 265, 267, 268, 280, 318, 319, 319, 343, 344, 344, 362, 376, 376, 437, 438, 470, 518, 519, 582], "ζ = 1/2": [68, 82, 102, 116, 125, 132, 137, 138, 140, 146, 147, 148, 170, 175, 179, 196, 201, 204, 211, 213, 222, 224, 231, 237, 252, 252, 264, 267, 268, 284, 306, 320, 322, 344, 356, 357, 359, 359, 373, 436, 445, 473, 482, 535, 585]}, "(0, 0, ζ)": {"ζ = 0": [0, 0, 0, 109, 109, 133, 133, 140, 150, 150, 170, 170, 170, 182, 203, 203, 216, 217, 217, 221, 223, 229, 242, 242, 243, 243, 248, 267, 267, 297, 297, 300, 342, 345, 346, 346, 353, 353, 392, 409, 409, 457, 457, 527, 602], "ζ = 3/4*": [6, 6, 31, 108, 108, 133, 133, 140, 149, 149, 166, 171, 171, 183, 203, 203, 217, 217, 218, 218, 221, 231, 242, 242, 243, 243, 249, 267, 267, 297, 297, 300, 341, 346, 346, 346, 354, 354, 393, 408, 408, 458, 458, 528, 602], "ζ = 3/2": [9, 9, 44, 108, 108, 133, 133, 140, 149, 149, 161, 172, 172, 184, 202, 202, 215, 217, 219, 219, 220, 233, 241, 241, 243, 243, 249, 267, 267, 296, 296, 300, 341, 346, 346, 346, 355, 355, 394, 407, 407, 458, 458, 530, 603]}}, "density_of_states": {"bin_width_cm-1": 40, "percent_of_modes": [1, 4, 4, 18, 9, 18, 11, 7, 10, 6, 4, 2, 4, 1, 2, 0]}, "mean_frequency_cm-1": 257, "mean_frequency_by_element_cm-1": {"Na": 193, "U": 160, "O": 358}, "debye_temperature_of_the_mean_frequency_K": 492, "widest_gap_cm-1": 47, "branch_groups": [{"branches": 29, "range_cm-1": [0, 268], "kinetic_energy_percent": {"Na": 79, "O": 13}}, {"branches": 10, "range_cm-1": [280, 394], "kinetic_energy_percent": {"O": 88, "Na": 10}}, {"branches": 2, "range_cm-1": [406, 445], "kinetic_energy_percent": {"O": 95}}, {"branches": 3, "range_cm-1": [457, 535], "kinetic_energy_percent": {"O": 87, "U": 11}}, {"branches": 1, "range_cm-1": [582, 603], "kinetic_energy_percent": {"O": 99}}], "zero_point_energy_meV_per_atom": 47.7, "vibrational_free_energy_meV_per_atom": {"50 K": 47, "100 K": 45, "200 K": 34, "298 K": 12, "600 K": -92, "1000 K": -289}, "vibrational_entropy_J_per_K_mol_atoms": {"50 K": 1.6, "100 K": 6.3, "200 K": 16.6, "298 K": 24.7, "600 K": 40.8, "1000 K": 53.2}, "isochoric_heat_capacity_J_per_K_mol_atoms": {"50 K": 3.5, "100 K": 10.7, "200 K": 18.6, "298 K": 21.6, "600 K": 24.0, "1000 K": 24.6}, "isochoric_specific_heat_at_298_K_J_per_g_K": 0.626, "mean_on_site_force_constant_N_per_m": {"Na": 55, "U": 636, "O": 133}, "rms_displacement_along_one_axis_at_298_K_Å": null, "rms_displacement_along_one_axis_at_0_K_Å": null, "rms_displacement_by_axis_at_298_K_Å": null}, "ground_state": {"method": "r²SCAN+rVV10", "program": "dft", "energy_above_hull_meV_per_atom": 25, "magnetic_order": "none"}, "notes_on_the_results": {"notes": ["The mode of 9 cm⁻¹ at q = (0, 0, 3/2) is within the calculation's noise of zero, and so might be imaginary.", "The zone's boundary is listed only where a wave doubles the cell. The softest mode there has 46% of its kinetic energy on U, 35% on Na and 19% on O, and moves the atoms mostly perpendicular to c.", "A mode at Γ or on the zone's boundary is too soft, beside the calculation's noise, to be sure of its frequency or that it's real, so the displacements are unsettled and may be far off, and the sums at 50 to 200 K are less sure than the rest.", "It's calculated as a metal, without LO–TO splitting, so if the real crystal has a gap, the top of each band of modes may be too low.", "The remaining notes are on the crystal's structure and ground state.", "r²SCAN puts the filled 5f levels of uranium too high and the empty ones too low, which can close a gap. Such salts are usually insulators, so the real crystal may well have a gap.", "Spin–orbit coupling takes the ground state's density of states at the Fermi level from 0.14 to 0.18 per eV per atom."]}, "run_times": {"this_property": ["r²SCAN+rVV10 single point, 82 runs: from 10 s (15 atoms, 200 k-points) to 4.3 min (30 atoms, 196 k-points) on 16 vCPUs, summing to 88 min.", "phonopy, phonon spectrum and thermal properties from given force constants (15 atoms): 2 s on 4 vCPUs (Intel Xeon).", "phonopy, phonon density of states from given force constants (15 atoms): 2 s on 4 vCPUs (Intel Xeon).", "phonopy, phonon dispersion from given force constants (15 atoms): 1 s on 4 vCPUs (Intel Xeon).", "Together these used 24 vCPU-hours."]}}